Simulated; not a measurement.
{"formula": "Ca2CuIn8", "space_group": "P4/mmm", "property": "Bader charges", "method": {"name": "r²SCAN, with Bader's analysis of the density", "program": "our DFT code", "known_error": "In our tests on over 100 crystals, our DFT code's and VASP's mean charges of an element differed by 0.01 e in the median, and by about 0.3 e at most, in perchlorates, where our DFT code's match a calculation with all the electrons."}, "notes": ["Sites are numbered by element in the order of the structure's list, and are given only where an element's atoms differ by 0.05 e or more.", "A Bader charge is not an oxidation state: in a salt it's usually smaller, and in an alloy it also counts how the atoms share the space.", "Our own script averages the atoms' charges, and gives any maximum of the density on a bond between two like atoms of a non-metal or metalloid to those atoms.", "Electrons between the atoms, as in an electride, count as an atom's unless the density has a maximum there."], "structure": {"cell": {"a": 4.697, "c": 12.119}, "sites": [["Ca", "2g", 0, 0, 0.309], ["Cu", "1a", 0, 0, 0], ["In", "2e", 0, 0.5, 0.5], ["In", "2h", 0.5, 0.5, 0.3031], ["In", "4i", 0, 0.5, 0.1233]], "relaxed_in": "r²SCAN", "starting_structure": "a calculated one from the Alexandria database"}, "values": {"mean_charges_e": {"Ca": 1.29, "Cu": -0.38, "In": -0.27}, "charges_of_unlike_sites_e": {"In1": -0.41, "In2": -0.44, "In3": -0.12}, "mean_basin_volumes_Å3": {"Ca": 14.3, "Cu": 16.9, "In": 27.7}}, "ground_state": {"method": "r²SCAN", "program": "our DFT code", "energy_above_hull_meV_per_atom": 30, "magnetic_order": "none"}, "run_times": {"this_property": ["Our DFT code, r²SCAN single point with Bader charges (11 atoms, 324 k-points): 34 s on 4 vCPUs (AMD EPYC)."]}}